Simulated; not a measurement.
{"formula": "KTiSnCl6", "space_group": "C2/c", "property": "band gap", "method": {"name": "HSE06, without phonons or spin–orbit coupling, but for the values that name the coupling", "program": "dft", "known_error": "In our tests on 44 magnetic insulators of 3d metals, HSE06 missed the measured gap, mostly an edge of absorption, by 0.7 eV on average, and was usually too wide."}, "notes": ["The least direct gap is taken within one spin.", "HSE06's band edges were sought on its k-mesh, at points where the ground state's bands lie at or near their edges, and where its own levels pointed to a narrower gap. So a place that symmetry doesn't fix is usually taken from those bands, and is only rough.", "Excitations within a partly filled d shell can absorb light far below this gap.", "That is with the moments along c, and is only an estimate, since a magnet's band edges may be other states in the two methods.", "Coordinates of k are in the reciprocal axes of the conventional cell.", "The remaining notes are on the crystal's structure and ground state.", "r²SCAN+U+rVV10 can choose the wrong magnetic order, or give one to a crystal that really has none.", "A U can give moments to a compound with one d electron that really has none, as it does the metal SrVO₃, and VO₂, whose ions really pair.", "With a U, an order of the d orbitals can distort a crystal far more than it really does."], "caution": "The crystal's structure or ground state is in some doubt; see the notes after the results.", "structure": {"cell": {"a": 6.847, "b": 12.2, "c": 12.532, "beta": 90.35}, "sites": [["K", "4a", 0, 0, 0], ["Ti", "4e", 0, 0.3318, 0.25], ["Sn", "4e", 0, 0.6651, 0.25], ["Cl", "8f", 0.1294, 0.473, 0.1344], ["Cl", "8f", 0.1488, 0.1945, 0.1346], ["Cl", "8f", 0.2003, 0.1756, 0.6392]], "relaxed_in": "r²SCAN+U+rVV10 (U = 1.4 eV on Ti)", "starting_structure": "a calculated one from the Alexandria database"}, "values": {"band_gap_eV": 2.51, "gap_type": "indirect", "valence_top_at": "zone-boundary point k = (0.5, 0.5, −0.5)", "conduction_bottom_at": "near k = (0, 0.44, 0)", "least_direct_gap_eV": 2.58, "least_direct_gap_at": "zone-boundary point k = (0.5, 0.5, −0.5)", "band_gap_with_spin_orbit_eV": 2.51, "sizes_of_the_largest_moments_within_atomic_spheres_μB": {"Ti": 0.83}}, "ground_state": {"method": "r²SCAN+U+rVV10", "program": "dft", "energy_above_hull_meV_per_atom": 34, "band_gap_eV": 1.57, "band_gap_with_spin_orbit_eV": 1.57, "magnetic_order": "ferromagnetic", "kind_of_order_is_decided_in_this_method": false}, "notes_on_the_results": {"notes": ["Both edges belong to the majority spin.", "Spin–orbit coupling doesn't change the gap in r²SCAN+U+rVV10 on this structure, and so is taken not to change HSE06's.", "The remaining notes are on the crystal's structure and ground state.", "The crystal's relaxation began in space group P-31c with 18 atoms in the primitive cell, and didn't keep that symmetry.", "The magnetic order is undecided, since the lowest states are too close to rank with confidence."]}, "run_times": {"this_property": ["HSE06 single point with band energies (18 atoms, 18 k-points, bands at 5 k-points, spin-polarised): 65 s on 16 vCPUs (Intel Xeon)."]}}